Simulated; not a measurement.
{"formula": "Zn2Sn", "space_group": "Cmcm", "property": "Bader charges", "method": {"name": "r²SCAN, with Bader's analysis of the density", "program": "our DFT code", "known_error": "In our tests on over 100 crystals, our DFT code's and VASP's mean charges of an element differed by 0.01 e in the median, and by about 0.3 e at most, in perchlorates, where our DFT code's match a calculation with all the electrons."}, "notes": ["A Bader charge is not an oxidation state: in a salt it's usually smaller, and in an alloy it also counts how the atoms share the space.", "Our own script averages the atoms' charges, and gives any maximum of the density on a bond between two like atoms of a non-metal or metalloid to those atoms.", "Electrons between the atoms, as in an electride, count as an atom's unless the density has a maximum there.", "The values leave out spin–orbit coupling.", "The remaining notes are on the crystal's structure and ground state.", "r²SCAN puts grey tin, the reference for Sn, about 0.1 eV per atom too far below white tin, the metal (against the real difference in Mehl et al., arXiv:2010.07168). So a metal's formation energy can be about 0.1 eV too high for each Sn atom, as our fit to measured intermetallics also finds, with a wide scatter. That changes its energy above the hull only where elemental Sn is a competing phase."], "values": {"mean_charges_e": {"Zn": -0.02, "Sn": 0.03}, "mean_basin_volumes_Å3": {"Zn": 15.9, "Sn": 24.2}}, "structure": {"cell": {"a": 3.274, "b": 12.55, "c": 5.458}, "sites": [["Zn", "4a", 0, 0, 0], ["Zn", "4c", 0, 0.3716, 0.25], ["Sn", "4c", 0, 0.6748, 0.25]], "relaxed_in": "r²SCAN", "starting_structure": "a calculated one from the Alexandria database"}, "ground_state": {"method": "r²SCAN", "program": "our DFT code", "energy_above_hull_meV_per_atom": 124, "magnetic_order": "none"}, "run_times": {"this_property": ["Our DFT code, r²SCAN single point with Bader charges (6 atoms, 756 k-points): 23 s on 4 vCPUs (AMD EPYC)."]}}